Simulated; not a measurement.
{"formula": "Li4(O2)3", "space_group": "Cc", "property": "surface energy and work function", "of": {"face": "(1 1 0)", "terminations": ["2 Li, with O at 0.45 Å beneath it as cut", "LiO, with O at 0.61 Å, O at 0.75 Å and Li at 0.91 Å beneath it as cut"]}, "method": {"name": "r²SCAN on a slab", "program": "dft", "known_error": "In our r²SCAN tests on four faces of Fe and Ni, work functions were 0.25 to 1.0 eV too low, and Fe's mean surface energy matched measurement; other magnets' are untested."}, "notes": ["The slab was started in the crystal's magnetic order, and no other was tried at the face.", "The surface stress is rough: in our test on one face of a metal, it went from 0.8 to 1.9 N/m with the mesh and the thickness.", "The moments are sizes, for each element's outermost atoms, however deep those lie. Each is within a sphere whose radius is about 0.4 of its atom's shortest bond, so a change in that bond at the face changes the value by that alone.", "The cut breaks 27.0 Li–O (1.97 to 2.12 Å) bonds per nm², besides 9.0 Li–O (2.50 to 2.65 Å) contacts, for the two new faces together.", "The slab's two sides differ, so its energy and stress are their means, and any pair of numbers is in the order of the terminations.", "The slab is bare and stoichiometric. A learned potential (PET-OMat) chose its cut and starting positions, from which r²SCAN relaxed it, with its middle held. A reconstruction may have been missed, and no other thickness was tried.", "The remaining notes are on the crystal's structure and ground state.", "r²SCAN can give a metal moments that are too large, or that the real one lacks, and can choose the wrong order."], "caution": "The crystal's structure or ground state is in some doubt; see the notes after the results.", "values": {"mean_surface_energy_J_per_m2": 0.47, "work_function_eV": [4.47, 5.1], "mean_tensile_surface_stress_averaged_over_directions_N_per_m": 0.1, "outer_atoms_move_out_from_slab_middle_A": [{"Li": {"least": -0.67, "greatest": -0.51}}, {"O": -0.03, "Li": -0.49}], "moment_within_spheres_of_topmost_atoms_μB": [{"O": 0.31}, {"O": 0.43}], "their_moment_within_spheres_in_the_crystal_μB": [{"O": 0.33}, {"O": 0.17}]}, "structure": {"cell": {"a": 8.339, "b": 10.531, "c": 5.375, "beta": 128.39}, "sites": [["Li", "4a", 0, 0.0279, 0], ["Li", "4a", 0.0409, 0.2617, 0.1737], ["Li", "4a", 0.0847, 0.4704, 0.6419], ["Li", "4a", 0.2998, 0.2453, 0.9212], ["O", "4a", 0.0451, 0.3203, 0.8355], ["O", "4a", 0.0468, 0.1847, 0.8305], ["O", "4a", 0.1916, 0.0753, 0.4739], ["O", "4a", 0.2925, 0.3232, 0.5781], ["O", "4a", 0.2926, 0.4576, 0.5721], ["O", "4a", 0.3916, 0.0773, 0.6802]], "relaxed_in": "r²SCAN", "starting_structure": "a guess, made by putting other elements into another crystal's structure, and relaxing or resizing it with learned potentials", "slab": {"atoms": 80, "thickness_A": 11.1, "surface_cell": {"a": 5.38, "b": 12.4, "gamma": 89.1}}}, "ground_state": {"method": "r²SCAN", "program": "dft", "energy_above_hull_meV_per_atom": 90, "magnetic_order": "ferromagnetic"}, "notes_on_the_results": {"notes": ["Another cut of this face gives 0.45 J/m², as the mean of its two sides.", "The remaining notes are on the crystal's structure and ground state.", "The crystal's relaxation began in space group I-43d with 20 atoms in the primitive cell, and didn't keep that symmetry.", "The crystal's O₂ or O₃ groups have unpaired electrons, which r²SCAN spreads into a band. The superoxides of K, Rb and Cs are really insulators (Kováčik et al., 2012, arXiv:1206.1423), and this crystal may well be one too."]}, "run_times": {"this_property": ["The learned potential PET-OMat, first guess at the structure, which DFT may not use (40 atoms): 12 s on 4 vCPUs (AMD EPYC).", "The learned potential PET-OMat, screening and relaxations of candidate slabs, 4 runs: from 4.9 min (at most 96 atoms, 1 face) to 17 min (at most 200 atoms, 9 faces) on 16 vCPUs (AMD EPYC), summing to 37 min.", "r²SCAN relaxation in a fixed cell, 4 runs (spin-polarised, cell with vacuum): from 2.0 min (40 atoms, 42 k-points, 8 steps) to 7.6 min (120 atoms, 24 k-points, 7 steps) on 16 vCPUs (AMD EPYC), summing to 20 min.", "r²SCAN single point, 7 runs (spin-polarised): from 2.4 min (40 atoms, 99 k-points, cell with vacuum) to 7.7 min (120 atoms, 45 k-points, cell with vacuum) on 16 vCPUs (AMD EPYC), summing to 33 min.", "Together these used 24 vCPU-hours.", "These runs were for 4 cuts of its faces together."]}}